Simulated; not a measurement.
{"formula": "As", "space_group": "R-3m", "property": "Seebeck coefficient against doping and temperature", "of": {"carriers": "electrons"}, "method": {"name": "Boltzmann equation at a constant relaxation time, on HSE06's bands with spin–orbit coupling, as our own script fitted them to its levels and r²SCAN's", "program": "The DFT code and BoltzTraP2 26.3.1", "known_error": "In our tests on five undoped semimetals at 300 K, it had the wrong sign in two, and missed the measured coefficients by 8 to 79 μV/K, while it gave another, Fe₂VAl, a false gap of about 1 eV. In later tests with the DFT code on ScAs and WSi₂, whose bands overlap by over 1 eV, it had the right signs, and missed their small coefficients by up to 7 μV/K. Our only test on a doped crystal whose bands overlap by over 0.1 eV in r²SCAN was Cu₃SbSe₄, which is really a semiconductor, and there it missed measured coefficients by up to 370 μV/K."}, "notes": ["BoltzTraP2 interpolated the bands from 631 k-points that symmetry leaves distinct, and misses further points near the edges by about 9 meV.", "Each mass is that of one parabolic band with as many electrons and the same conductivity or Seebeck coefficient. Those are of the electrons alone, and count the undoped crystal's own among them.", "The values without an axis are for grains of all orientations side by side.", "While one sign of carrier conducts, the coefficient depends on how the relaxation time changes with energy, and not on its length. The second set of values has scattering in proportion to the density of states, which in doped crystals missed measurements by more, nearly always falling short, and sometimes had the wrong sign. Among undoped semimetals it had the measured sign in CoSi, NbP, NbAs, TaAs and ScAs, but on r²SCAN's bands not in Fe₂VAl.", "Doping only moves the Fermi level in the static crystal's bands, which is crude at 10²¹ per cm³. Phonon drag and polarons are left out, and whether the crystal can be so doped or so heated isn't calculated."], "caution": "Some of these results are doubtful; see the notes after them.", "structure": {"cell": {"a": 3.76, "c": 10.75}, "sites": [["As", "6c", 0, 0, 0.2259]], "relaxed_in": "r²SCAN+rVV10", "starting_structure": "a measured one from the Crystallography Open Database"}, "values": {"net_doping_per_cm3": [1e+18, 1e+19, 1e+20, 1e+21], "seebeck_coefficient_microvolt_per_K": {"300 K": [9, 9, 10, -23], "600 K": [15, 15, 14, -45], "900 K": [14, 14, 10, -61]}, "seebeck_coefficient_with_scattering_by_density_of_states_microvolt_per_K": {"300 K": [5, 5, 5, 7], "600 K": [9, 9, 10, 10], "900 K": [13, 13, 14, 11]}, "seebeck_coefficient_by_axis_microvolt_per_K": {"a": {"300 K": [16, 16, 17, -24], "600 K": [26, 26, 26, -48], "900 K": [29, 28, 25, -62]}, "c": {"300 K": [-6, -6, -6, -20], "600 K": [-12, -12, -12, -41], "900 K": [-21, -21, -23, -59]}}, "conductivity_over_relaxation_time_1e18_per_ohm_m_s": {"300 K": [120, 120, 120, 120], "600 K": [120, 120, 120, 130], "900 K": [130, 130, 120, 150]}, "conductivity_over_relaxation_time_by_axis_1e18_per_ohm_m_s": {"a": {"300 K": [130, 130, 120, 110], "600 K": [130, 130, 120, 120], "900 K": [140, 130, 130, 140]}, "c": {"300 K": [110, 110, 110, 150], "600 K": [110, 110, 110, 160], "900 K": [110, 110, 120, 160]}}, "undoped_seebeck_coefficient_microvolt_per_K": {"300 K": 9, "600 K": 15, "900 K": 14}, "undoped_seebeck_coefficient_with_scattering_by_density_of_states_microvolt_per_K": {"300 K": 5, "600 K": 9, "900 K": 13}, "undoped_seebeck_coefficient_by_axis_microvolt_per_K": {"a": {"300 K": 16, "600 K": 26, "900 K": 29}, "c": {"300 K": -6, "600 K": -12, "900 K": -21}}, "undoped_conductivity_over_relaxation_time_1e18_per_ohm_m_s": {"300 K": 120, "600 K": 120, "900 K": 130}, "undoped_conductivity_over_relaxation_time_by_axis_1e18_per_ohm_m_s": {"a": {"300 K": 130, "600 K": 130, "900 K": 140}, "c": {"300 K": 110, "600 K": 110, "900 K": 110}}, "undoped_carriers_of_each_sign_per_cm3": {"300 K": 2.6e+20, "600 K": 2.8e+20, "900 K": 3.2e+20}, "fermi_level_above_the_conduction_band_bottom_eV": {"300 K": [0.31, 0.31, 0.34, 0.6], "600 K": [0.31, 0.31, 0.34, 0.59], "900 K": [0.31, 0.32, 0.34, 0.57]}, "conductivity_mass_in_electron_masses": {"300 K": [0.15, 0.15, 0.16, 0.23], "600 K": [0.16, 0.16, 0.17, 0.23], "900 K": [0.17, 0.17, 0.18, 0.22]}, "seebeck_mass_in_electron_masses": {"300 K": [0.41, 0.41, 0.43, 0.85], "600 K": [0.44, 0.44, 0.45, 1.0], "900 K": [0.51, 0.52, 0.54, 1.1]}, "highest_power_factor_over_relaxation_time_1e10_W_per_m_K2_s": {"300 K": 6.2, "600 K": 27, "900 K": 54}, "doping_at_that_power_factor_per_cm3": {"300 K": 1e+21, "600 K": 1e+21, "900 K": 1e+21}, "seebeck_coefficient_at_that_power_factor_microvolt_per_K": {"300 K": -23, "600 K": -45, "900 K": -61}, "overlap_of_these_bands_eV": 0.57}, "ground_state": {"method": "r²SCAN+rVV10", "program": "dft", "energy_above_hull_meV_per_atom": 0, "magnetic_order": "none"}, "notes_on_the_results": {"notes": ["The bands are r²SCAN's, corrected by a fit to HSE06's own levels at 116 k-points. Near the edges the fit misses a point that is left out of it by about 21 meV, on average.", "The bands have an overlap of 0.57 eV, against an overlap of 0.56 eV in r²SCAN with spin–orbit coupling. A narrow gap or an overlap can change much with the method, and these results with it.", "Within 0.3 eV of their bottom, the conduction bands have minima at the zone-boundary point k = (0.5, 0, 0.5) (3 valleys). Here k is in the reciprocal axes of the conventional cell. Valleys with a barrier of under 15 meV between them count as one.", "If the real crystal has a gap, even HSE06 may leave it too narrow or closed, since the structure was relaxed without one, which can move the bonds that set it.", "The undoped crystal's own electrons and holes change the coefficient by 10 μV/K or more up to 10²⁰ per cm³ at 300 K, up to 10²¹ at 600 K and up to 10²¹ at 900 K, and the second set's often at heavier doping and lower temperature too. Those values, of which some even have their sign reversed, hang on the overlap, and on giving electrons and holes the same relaxation time.", "The undoped values hang on the overlap, and the coefficient above all on the assumption that electrons and holes have the same relaxation time.", "The highest power factor is sought among the dopings of 10¹⁷ to 10²¹ per cm³ that give the coefficient the carriers' own sign, and leave the Fermi level within 0.5 eV of the overlap. At 300, 600 and 900 K it is still rising at one of those limits. At 300, 600 and 900 K its coefficient is under 100 μV/K in size, so the carriers' own conduction of heat would leave a poor thermoelectric."]}, "run_times": {"this_property": ["r²SCAN single point, 2 runs (2 atoms): 5 s (6×6×6 k-mesh) and 11 s (5,488 k-points) on 4 vCPUs.", "r²SCAN single point with band energies, 4 runs (2 atoms, 11×11×11 k-mesh): from 5 s (bands at 53 k-points) to 12 s (bands at 1,852 k-points) on 4 vCPUs (AMD EPYC), summing to 30 s.", "r²SCAN+SOC single point with band energies, 5 runs (2 atoms, 11×11×11 k-mesh): from 11 s (bands at 4 k-points) to 24 s (bands at 266 k-points) on 4 vCPUs, summing to 87 s.", "r²SCAN+SOC single point with band energies (2 atoms, 11×11×11 k-mesh, bands at 298 k-points): 7 s on 16 vCPUs (AMD EPYC).", "Gaussian-process model of a hybrid's correction to the bands, 5 runs: 1 to 2 s each on 4 vCPUs (AMD EPYC), summing to 6 s.", "HSE06+SOC single point with band energies, 4 runs (2 atoms, 196 k-points, light settings): from 26 s to 29 s (both of those: bands at 20 k-points) on 16 vCPUs (AMD EPYC), summing to 1.8 min.", "BoltzTraP2, band interpolation and Boltzmann transport (2 atoms, 4 bands, 631 irreducible k-points): 9 s on 4 vCPUs (AMD EPYC).", "BoltzTraP2, band interpolation and search for valleys (2 atoms, 4 bands, 631 irreducible k-points): 7 s on 4 vCPUs (AMD EPYC).", "Together these used 42 vCPU-minutes."]}}